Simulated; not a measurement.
{"formula": "Pt5Ag7", "space_group": "Pm", "property": "orbital make-up of the electronic states", "method": {"name": "r²SCAN, with Löwdin's projections of the states", "program": "our DFT code", "known_error": "In our tests on 61 crystals, our DFT code and VASP agreed within 0.05 eV on a centre and 1 point on a share nine times in ten, but another choice of orbitals often changes a share by 10 to 60% of itself, and typically moves a centre by 0.1 eV, or by 0.3 for an early metal's d and 0.7 for a metal's p."}, "notes": ["Our DFT code projects the states on free atoms' orbitals, made orthogonal by Löwdin's method, and our own script averages over energy, so counts and shares are approximate.", "A shell's centre is the mean energy of the middle 80% of its filled states, over all its element's atoms, and its marks are the means around their 10% and 90% points. Its count includes its share of the bonds, so a formally empty shell has one too.", "Energies are from the Fermi level, and states are counted down to −12 eV. A shell may have gaps between its marks, so its centre is a mean and needn't be a level. Weight in a distant band can pull a mark far out, and the centre too.", "Densities of states are of both spins, and are converged to about 5%, except beside narrow peaks and in dips. Those at the Fermi level are averaged over about 0.1 eV, so beside a steep edge they take in its tail.", "The rest of the states lies in shells that aren't named, such as most elements' outer s, or in no orbital, as between the atoms. Most metals' empty p shells aren't projected on, so their neighbours' counts and shares take in part of that weight.", "These states are calculated without spin–orbit coupling, which would split Pt 5d."], "structure": {"cell": {"a": 8.086, "b": 2.806, "c": 8.601, "beta": 90.92}, "sites": [["Pt", "1a", 0, 0, 0], ["Pt", "1a", 0.007, 0, 0.3302], ["Pt", "1a", 0.4866, 0, 0.3241], ["Pt", "1b", 0.2442, 0.5, 0.1638], ["Pt", "1b", 0.7599, 0.5, 0.8409], ["Ag", "1a", 0.4997, 0, 0.9961], ["Ag", "1a", 0.5107, 0, 0.6673], ["Ag", "1a", 0.9941, 0, 0.6614], ["Ag", "1b", 0.2467, 0.5, 0.8314], ["Ag", "1b", 0.2518, 0.5, 0.5031], ["Ag", "1b", 0.7475, 0.5, 0.4881], ["Ag", "1b", 0.7488, 0.5, 0.1691]], "relaxed_in": "r²SCAN", "starting_structure": "a calculated one from the Alexandria database"}, "values": {"filled_shells": {"Pt 5d": {"electrons_per_atom": 9.1, "centre_eV": -2.7, "lower_mark_eV": -5.4, "upper_mark_eV": -0.7}, "Ag 4d": {"electrons_per_atom": 9.9, "centre_eV": -4.52, "lower_mark_eV": -6.0, "upper_mark_eV": -2.7}}, "states_at_the_fermi_level_per_eV_per_atom": 0.4, "mean_states_per_eV_per_atom_in_ranges_from_the_fermi_level": {"−1.5 to 0 eV": 0.96, "−0.3 to 0 eV": 0.48, "0 to 0.3 eV": 0.37, "0 to 1.5 eV": 0.31}, "shares_at_the_fermi_level_percent": {"Pt 5d": 65, "Ag 4d": 7, "the rest": 28}, "states_at_the_fermi_level_per_eV_per_atom_of_its_element": {"Pt 5d": 0.63, "Ag 4d": 0.05}}, "ground_state": {"method": "r²SCAN", "program": "our DFT code", "energy_above_hull_meV_per_atom": 33, "magnetic_order": "none"}, "notes_on_the_results": {"notes": ["Within 1.5 eV of the Fermi level the density of states, per eV and atom and averaged over about 0.1 eV, is highest (1.40) at −0.95 eV. Within 1.5 eV of the Fermi level it is lowest (0.27) at +1.20 eV."]}, "run_times": {"this_property": ["Our DFT code, r²SCAN single point with density of states (12 atoms, 260 k-points, 1,472-point k-mesh for the density of states): 88 s on 16 vCPUs (AMD EPYC)."]}}